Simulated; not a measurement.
{"formula": "IrAs3", "space_group": "Im-3", "property": "point defect", "of": {"defect": "As vacancy"}, "method": {"name": "HSE06 supercell at one k-point, with the atoms held where r²SCAN left them after a search in PBEsol, and corrected for its size", "program": "VASP 6.6.1, with our DFT code for the band gap and the permittivities, our DFT code for the step to the valence-band top, and pydefect 0.10.1 for the correction", "known_error": "This sort of defect wasn't checked systematically, but donors' levels deeper than 0.1 eV were 0.3 eV from measured ones on average, and anion vacancies' 0.5 eV. Any check of this hybrid's levels against measurement, here or in the notes, used r²SCAN's step from the supercell's highest filled level to the valence-band top. None was repeated with the hybrid's own step, which is used here. That step is calculated in our DFT code, and is taken to be the same in VASP."}, "notes": ["Charges from +3 to −3 were calculated, in a supercell of 64 atoms whose images lie 12.0 Å apart. There, at one mean-value k-point, away from Γ, VASP relaxed 23 defect structures with PBEsol, and then, with r²SCAN, the best at each charge that the defect held. A relaxation stops, often at its first step in the second functional, once it is predicted to gain under 4 meV more in the first or 8 meV in the second, and that gain is counted. One that runs out of steps may have up to 50 meV left. The size correction (after Kumagai and Oba) uses a static permittivity of 18.9, from our DFT code's perturbation theory with r²SCAN. That functional gives this crystal a direct gap of only 0.39 eV, so the permittivity is a rough one, from a coarse k-mesh that avoids the points of high symmetry.", "Each charge's spin was chosen at a k-point that splits degenerate levels, and in PBEsol unless another came close there, so a higher one may be the true one."], "caution": "Some of these results are doubtful; see the notes after them.", "structure": {"cell": {"a": 8.514}, "sites": [["Ir", "8c", 0.25, 0.25, 0.25], ["As", "24g", 0, 0.1451, 0.3479]], "relaxed_in": "r²SCAN", "starting_structure": "a measured one from the Crystallography Open Database"}, "values": {"host_band_gap_eV": 0.75, "stable_charges": [0, -1, -2, -3], "further_charges_may_be_stable": true, "transition_levels": [{"charges": "0/-1", "above_valence_band_eV": null, "below_conduction_band_eV": null}, {"charges": "-1/-2", "above_valence_band_eV": 0.23, "below_conduction_band_eV": 0.52}, {"charges": "-2/-3", "above_valence_band_eV": 0.5, "below_conduction_band_eV": 0.26}]}, "ground_state": {"method": "r²SCAN", "program": "our DFT code", "energy_above_hull_meV_per_atom": 0, "magnetic_order": "none"}, "notes_on_the_results": {"notes": ["VASP then ran HSE06 on four of the defect's structures and on the perfect cell, with the atoms held. Those are the states that were stable in r²SCAN or might become so, and the hybrid hasn't tested any other charge. The valence-band top is the perfect cell's highest level, moved by HSE06's own step from its k-point to the true top, and the gap of 0.8 eV is HSE06's by our DFT code. These values leave out spin–orbit coupling, which widens the ground state's gap by 0.03 eV. The step from the perfect cell's highest filled level to the valence-band top is 1.08 eV, by two HSE06 runs in our DFT code on r²SCAN's structures: the perfect supercell at its one k-point, and the crystal's own cell on a k-mesh. Having only one k-point shifts that level, usually downwards through the exact exchange, and counting the step from it cancels that error.", "As the Fermi level rises through the gap, the defect's charge goes from 0 to −1, then −2, then −3. (0/−1) isn't settled: at a charge of 0, a further hole may well be held like the one before it, but this method can't show by how much. (−1/−2) lies 0.23 eV above the valence-band top and 0.52 eV below the conduction-band bottom. (−2/−3) lies 0.50 eV above the valence-band top and 0.26 eV below the conduction-band bottom. It isn't known whether the defect can turn positive.", "Counting from the valence-band top, the study from r²SCAN's energies, in the same gap, has (0/−1) not settled; (−1/−2) at 0.18 eV.", "At a charge of −1, with two unpaired electrons and 52% of the atoms' spin on one Ir and one As, its 2 nearest Ir (at first 2.45 Å away) move about 0.05 Å outwards, and its 2 nearest As (at first 2.47 to 2.59 Å away) move by up to 0.3 Å outwards and 0.3 Å inwards. At a charge of −2, with one unpaired electron and 47% of the atoms' spin on one Ir, its 2 nearest Ir (at first 2.45 Å away) move about 0.05 Å outwards, and its 2 nearest As (at first 2.47 to 2.59 Å away) move by 0.1 to 0.3 Å inwards. At a charge of −3, with two unpaired electrons and 52% of the atoms' spin on two Ir, its 2 nearest Ir (at first 2.45 Å away) move about 0.1 Å outwards, and its 2 nearest As (at first 2.47 to 2.59 Å away) move by 0.1 to 0.3 Å inwards.", "That near the conduction-band bottom, and at so high a charge, (−2/−3) may not lie in the gap at all, given the error of the correction for the cell's size.", "These further numbers aren't settled. By HSE06's own states, at 0, −1, −2 and −3, (0/−1) lies 0.05 eV inside the valence band.", "The remaining notes are on the crystal's structure and ground state.", "In r²SCAN, a gap as narrow as this crystal's is often half the real one, or less."]}, "run_times": {"this_property": ["Our DFT code, r²SCAN single point (16 atoms, 3×3×3 k-mesh): 6 s on 4 vCPUs (AMD EPYC).", "Our DFT code, HSE06 single point (16 atoms, 4×4×4 k-mesh): 39 s on 16 vCPUs (AMD EPYC).", "Our DFT code, r²SCAN single point with band energies (16 atoms, 4×4×4 k-mesh, bands at 4 k-points): 13 s on 4 vCPUs (AMD EPYC).", "Our DFT code, r²SCAN DFPT permittivity and Born charges with their ground state (16 atoms, 3×3×3 k-mesh): 4.1 min on 16 vCPUs (AMD EPYC).", "Our DFT code, r²SCAN DFPT Γ-point phonons with their ground state (16 atoms, 3×3×3 k-mesh): 8.6 min on 16 vCPUs (AMD EPYC).", "pydefect, finite-size charge corrections, 32 runs: 2 to 3 s each on 4 vCPUs (Intel Xeon), summing to 71 s.", "Our DFT code, HSE06 single point of the perfect supercell for the step to the valence-band top (64 atoms, 1 k-point): 51 s on 16 vCPUs (Intel Xeon).", "Our DFT code, HSE06 single point with band edges for the step to the valence-band top (16 atoms, 64 k-points): 37 s on 16 vCPUs (Intel Xeon).", "Its runs, timed or not, include those on the perfect crystal, and the semilocal search for the defect's structures."]}}